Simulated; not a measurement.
{"formula": "Y4Mg", "space_group": "R-3m", "property": "orbital make-up of the electronic states", "method": {"name": "r²SCAN, with Löwdin's projections of the states", "program": "our DFT code", "known_error": "In our tests on 61 crystals, our DFT code and VASP agreed within 0.05 eV on a centre and 1 point on a share nine times in ten, but another choice of orbitals often changes a share by 10 to 60% of itself, and typically moves a centre by 0.1 eV, or by 0.3 for an early metal's d and 0.7 for a metal's p."}, "notes": ["Our DFT code projects the states on free atoms' orbitals, made orthogonal by Löwdin's method, and our own script averages over energy, so counts and shares are approximate.", "A shell's centre is the mean energy of the middle 80% of its filled states, over all its element's atoms, and its marks are the means around their 10% and 90% points. Its count includes its share of the bonds, so a formally empty shell has one too.", "Energies are from the Fermi level, and states are counted down to −17 eV. A shell may have gaps between its marks, so its centre is a mean and needn't be a level. Weight in a distant band can pull a mark far out, and the centre too.", "Densities of states are of both spins, and are converged to about 5%, except beside narrow peaks and in dips. Those at the Fermi level are averaged over about 0.1 eV, so beside a steep edge they take in its tail.", "The rest of the states lies in shells that aren't named, such as most elements' outer s, or in no orbital, as between the atoms. Most metals' empty p shells aren't projected on, so their neighbours' counts and shares take in part of that weight.", "The d shell of Y is wide enough to take in part of the neighbours' states, so its weight in the filled states and at the Fermi level can be too high.", "The remaining notes are on the crystal's structure and ground state.", "r²SCAN can give a metal moments that are too large, or that the real one lacks, and can choose the wrong order."], "caution": "The crystal's structure or ground state is in some doubt; see the notes after the results.", "values": {"filled_shells": {"Y 4d": {"electrons_per_atom": 2.1, "centre_eV": -1.02, "lower_mark_eV": -2.2, "upper_mark_eV": -0.3}}, "states_at_the_fermi_level_per_eV_per_atom": 0.79, "mean_states_per_eV_per_atom_in_ranges_from_the_fermi_level": {"−1.5 to 0 eV": 1.02, "−0.3 to 0 eV": 0.81, "0 to 0.3 eV": 1.01, "0 to 1.5 eV": 1.27}, "shares_at_the_fermi_level_percent": {"Y 4d": 82, "the rest": 18}, "states_at_the_fermi_level_per_eV_per_atom_of_its_element": {"Y 4d": 0.8}}, "structure": {"cell": {"a": 3.599, "c": 42.424}, "sites": [["Y", "6c", 0, 0, 0.132], ["Y", "6c", 0, 0, 0.3964], ["Mg", "3a", 0, 0, 0]], "relaxed_in": "r²SCAN", "starting_structure": "a calculated one from the Alexandria database"}, "ground_state": {"method": "r²SCAN", "program": "our DFT code", "energy_above_hull_meV_per_atom": 74, "magnetic_order": "ferromagnetic", "kind_of_order_is_decided_in_this_method": false}, "notes_on_the_results": {"notes": ["Within 1.5 eV of the Fermi level the density of states, per eV and atom and averaged over about 0.1 eV, is highest (1.82) at +1.05 eV. Within 1.5 eV of the Fermi level it is lowest (0.78) at the lower end of that range.", "The remaining notes are on the crystal's structure and ground state.", "Another structure of this formula, one built by analogy with a form of La₄Mg, in space group I4/mmm, lies 47 meV per atom below the crystal.", "The magnetic order is undecided, since the lowest states are too close to rank with confidence."]}, "run_times": {"this_property": ["Our DFT code, r²SCAN single point with density of states, 2 runs (5 atoms, 11×11×11 k-mesh, 21×21×21 k-mesh for the density of states, spin-polarised): 2.0 to 2.8 min each on 16 vCPUs (Intel Xeon)."]}}